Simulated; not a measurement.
{"formula": "Ca4NBr5", "space_group": "C2/m", "property": "electric field gradients and quadrupole couplings", "method": {"name": "r²SCAN+rVV10", "program": "dft", "known_error": "In our tests on 74 crystals, 83 quadrupole couplings of various elements lay typically 10% from the measured ones, and within 25% four times in five, though small ones can be far off."}, "notes": ["The gradients are for atoms at rest. Vzz is the tensor's principal value of largest size. A coupling is the size of eQVzz/h, for the isotope's tabulated quadrupole moment Q (Stone, IAEA, INDC(NDS)-0833, 2021). A site's number counts its element's sites in the structure's order.", "The remaining notes are on the crystal's structure and ground state.", "The gap of a halide in r²SCAN+rVV10 is typically 25 to 35% too narrow, by our tests."], "caution": "Some of these results are doubtful; see the notes after them.", "structure": {"cell": {"a": 17.414, "b": 3.935, "c": 7.899, "beta": 103.95}, "sites": [["Ca", "4i", 0.1446, 0, 0.0797], ["Ca", "4i", 0.5005, 0, 0.2141], ["N", "2a", 0, 0, 0], ["Br", "2c", 0, 0, 0.5], ["Br", "4i", 0.3299, 0, 0.1686], ["Br", "4i", 0.3321, 0, 0.6571]], "relaxed_in": "r²SCAN+rVV10", "starting_structure": "a calculated one from the Alexandria database"}, "values": {"sites": {"Ca1": {"Vzz_1e21_V_per_m2": -1.27, "asymmetry": 0.36, "isotope": "43Ca", "quadrupole_coupling_size_MHz": 1.25, "highest_NQR_line_MHz": 0.265}, "Ca2": {"Vzz_1e21_V_per_m2": -1.3, "asymmetry": 0.87, "isotope": "43Ca", "quadrupole_coupling_size_MHz": 1.29, "highest_NQR_line_MHz": 0.254}, "N": {"Vzz_1e21_V_per_m2": -1.13, "asymmetry": 0.77, "isotope": "14N", "quadrupole_coupling_size_MHz": 0.558, "highest_NQR_line_MHz": 0.525}, "Br1": {"Vzz_1e21_V_per_m2": -13.3, "asymmetry": 0.35, "Vzz_axis": "at 88° to its shortest bond (to Ca)", "isotope": "79Br", "quadrupole_coupling_size_MHz": 99.6, "highest_NQR_line_MHz": 50.8}, "Br2": {"Vzz_1e21_V_per_m2": 7.42, "asymmetry": 0.0, "Vzz_axis": "at 65° to its shortest bond (to Ca)", "isotope": "79Br", "quadrupole_coupling_size_MHz": 55.4, "highest_NQR_line_MHz": 27.7}, "Br3": {"Vzz_1e21_V_per_m2": 4.76, "asymmetry": 0.2, "Vzz_axis": "at 51° to its shortest bond (to Ca)", "isotope": "79Br", "quadrupole_coupling_size_MHz": 35.5, "highest_NQR_line_MHz": 17.9}}}, "ground_state": {"method": "r²SCAN+rVV10", "program": "dft", "energy_above_hull_meV_per_atom": 37, "magnetic_order": "none"}, "notes_on_the_results": {"notes": ["By Löwdin's projections, Br1's p orbital along the axis of Vzz holds 1.90 electrons, and the two across it 1.80 each on average; Br2's p orbital along the axis of Vzz holds 1.78 electrons, and the two across it 1.83 each on average; Br3's p orbital along the axis of Vzz holds 1.79 electrons, and the two across it 1.82 each on average. These counts move charge from anions to cations, so they compare only between sites with like neighbours, and to about 0.03 electron. In our tests an imbalance of under 0.2 electron followed the gradient poorly.", "Where the asymmetry is near 1, Vzz's sign and axis say little."]}, "run_times": {"this_property": ["r²SCAN+rVV10 single point with electric field gradients (10 atoms, 160 k-points): 11 s on 16 vCPUs (Intel Xeon).", "r²SCAN+rVV10 single point (10 atoms, 160 k-points): 14 s on 16 vCPUs (Intel Xeon).", "Together these used 6.7 vCPU-minutes."]}}